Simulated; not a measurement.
{"reaction": "[Co(H₂O)₆]²⁺ + SO₄²⁻ ⇌ [Co(SO₄)(H₂O)₅] + H₂O", "what": "Binding of SO₄²⁻, to give Co(II) with 1 × sulfate, at a net charge of 0", "ligand": {"name": "sulfate", "as_a_neutral_molecule": "H₂SO₄", "SMILES_without_its_movable_protons,_and_with_its_donors_numbered": "[O-:1]S([O-:2])(=[O:3])=[O:4]"}, "about": "An equilibrium in water at 25 °C and infinite dilution, of the sort that decides what wet etches, cleans and polishes dissolve and keep in solution. A complex here has one central atom, and is given in its lowest form found, with whatever number of bound waters that has. Ions and ligands are crossed to fill series, so many of these species would really precipitate, polymerise or react further, or form too slowly to be seen, and none of that is considered.", "series": ["Binding of SO₄²⁻, to give M(II) with 1 × sulfate, at a net charge of 0", "Binding of L, with a charge of −2, to give Co(II) with 1 × L, at a net charge of 0", "Binding of SO₄²⁻, to give Co(II) with n × sulfate, at a net charge of +2 − 2n"], "method": {"solvent": "There are two models of the water, both inside a continuum. The fuller one gives each solute 12 explicit outer waters, beyond any that are bound to its centre. The other has no outer waters. The continuum has no hydrogen bonds, and hydrates small or highly charged ions too weakly, so without outer waters a reaction that neutralises charge is often too favourable by many powers of ten.", "structures": "The learned potential OrbMol-v2, with a cheap continuum and corrections from DFT, searched the number of bound waters, the donors, the protons' places, the shape and the conformation. The lowest forms were then relaxed in B3LYP-D4 by PySCF, in C-PCM water with SMD's radii, with def2-SVP on H to F, def2-TZVP on heavier atoms (less the main groups' f functions), and diffuse functions on N, chalcogens and halogens. They were ranked by their free energy in ωB97M-V, the main method, less 8 kJ/mol for each bound water, which is our estimate of its gain from outer waters. The lowest was given outer waters, as were any close second and any likely form with one or two more bound waters, which may last only among outer ones. The lowest of those was then taken, by that method and the potential's vibrations, or by DFT's own where those were in doubt. It's used in every method. The model with no outer waters uses the form from which that cluster was begun, which needn't be its own lowest. Except under its clusters, a species is described below as it is with no outer waters.", "outer_waters": "The learned potential searched about 250 arrangements of the outer waters on that form, and B3LYP-D4 relaxed the whole of the likeliest cluster in which the solute keeps its protons and ligands. Its vibrations are from one-sided differences of DFT's forces, less the potential's estimate of their anharmonic error. A solute X has the chemical potential of X(H₂O)₁₂, less that of (H₂O)₁₂ at a twelfth of the liquid's concentration. One minimum so stands for the liquid's many arrangements. Bound waters may come off as it relaxes, which leaves more than 12 outer ones, and those further ones are subtracted at water's own chemical potential. The solute's conformation isn't searched again among the waters, so it may keep an inner hydrogen bond that they would really open. A free ligand, or an ion with only water's ligands, usually has the mean of two or three independent searches. Any CCSD(T) value with outer waters is ωB97M-V's, plus what CCSD(T) changes in the reaction without them, in which each proton is for this counted as H₃O⁺ less H₂O. There is none if a species has another form among the waters.", "free_energies": "All methods share the terms for nuclear motion: a rigid rotor with B3LYP-D4's unscaled harmonic vibrations, from differences of its forces, with Grimme's free-rotor entropy for modes under about 100 cm⁻¹. Small imaginary wavenumbers, which waters' nearly free turns often give, count as real. The terms include the spin's multiplicity and the symmetry number, which for a complex and its clusters is that of its donors on the nearest ideal polyhedron, halved if it's chiral and its ligand isn't. A linear complex has the whole molecule's, if that is larger. Other forms, conformers and orbital degeneracy aren't counted. Solutes are at 1 mol/L, and water is the pure liquid.", "energies": "Final energies are single points by PySCF, in the def2-TZVPD basis with density fitting, in SMD's continuum of water at 25 °C, with SMD18's radii for Br and I and at least 2 Å for each metal. Elements past Kr have def2's scalar-relativistic core potentials, and there is no other relativity, no spin–orbit coupling and no counterpoise correction. The second continuum is C-PCM, with 1.2 times the van der Waals radii (1.32 Å for H, and at least 2.4 Å for metals) and no surface tensions. The values in a vacuum are on the same structures. There most ions with two or more negative charges don't bind their last electrons, which only the basis holds in. Open shells are unrestricted. Several fillings of the centre's open shell were tried where its levels lie close.", "water": "With outer waters, a water molecule's chemical potential is the step from (H₂O)₁₂ to (H₂O)₁₃, by the means of about 16 searches of each. Without them, it's that of one molecule in the continuum, at 55.34 mol/L.", "properties": "Charges, spins and Wiberg's bond orders are of ωB97M-V's orbitals in SMD, in intrinsic atomic orbitals that are built on the free atoms' Hartree–Fock orbitals. The frontier levels are that calculation's too, where the lowest empty one is often a diffuse state, and the dipole is about the centre of mass.", "tests": "Of 464 species that were searched again with twice the starts, 13 came out over 14 kJ/mol lower with outer waters, which is 2.5 powers of ten in a constant, and 13 as much higher. The largest fall was 25 kJ/mol. Of 925 searches of outer waters on ions that had several, 1 ended over 25 kJ/mol above their middle one, or the lower of two. Such a stray is left out, but wouldn't be noticed in a complex with a ligand, which nearly always has only one. In 189 reactions with no outer waters, ωB97M-V/def2-QZVPPD was 2.9 kJ/mol from the main method on average (4.2% of their free energies' mean size). In 189 reactions with no outer waters, ωB97M-V by Psi4 was 0.9 kJ/mol from the main method on average (1.3% of their free energies' mean size).", "runs": "The runs below include those on rival forms, whose warnings needn't apply to the forms that are used."}, "results": [{"model": "with 12 outer waters", "equation": "[Co(H₂O)₆]²⁺ + SO₄²⁻ ⇌ [Co(SO₄)(H₂O)₅] + H₂O", "known_error": "Against 553 binding constants that were measured, or follow from measured constants, ωB97M-V's values with 12 outer waters were 2.5 powers of ten off on average (50% of their mean size), with a mean error of +1.8. The other methods' average misses were: PBE0-D3(BJ) 3.3, r²SCAN-D4 2.9, CCSD(T) 2.5 (on 131). Between like-charged cases that differ only in the ion or the ligand, the 2741 changes were off by 67% of their measured mean size, and 92% of the 1754 of a power of ten or more had the right sign. Within one oxidation state, the 2708 changes were off by 67% of their measured mean size, and 92% of the 1736 of a power of ten or more had the right sign. The check of ωB97M-V, whose marks were 2 powers of ten, 50% and 85%, was missed. For the 270 with a ligand that we class, like this one, as binding by one donor, the mean error was +0.3, with a standard deviation of 1.9. For the 77 with this case's charges, the mean error was +2.1, with a standard deviation of 2.1. For the 52 with this ion, the mean error was +2.8, with a standard deviation of 2.4. For the 24 with this ligand, the mean error was +0.9, with a standard deviation of 1.7.", "scatter": "Independent searches of one solute's outer waters scatter by about 6 kJ/mol, which here is a standard deviation of about 1.3 in the value.", "log₁₀ K of binding": {"ωB97M-V": 4.7, "PBE0-D3(BJ)": 6.3, "r²SCAN-D4": 6.0}, "agreement": "The 3 methods agree in sign, and span 1.6, or 34% of ωB97M-V's value. They share the structures and the model of the water, whose errors aren't in that spread."}, {"model": "with no outer waters", "equation": "[Co(H₂O)₆]²⁺ + SO₄²⁻ ⇌ [Co(SO₄)(H₂O)₅] + H₂O", "known_error": "Against 553 binding constants that were measured, or follow from measured constants, ωB97M-V's values with no outer waters were 9.3 powers of ten off on average (185% of their mean size), with a mean error of +9.3. The other methods' average misses were: PBE0-D3(BJ) 10.0, r²SCAN-D4 10.1, LC-ωPBE-D3(BJ) 10.4, CCSD(T) 9.1 (on 188). Between like-charged cases that differ only in the ion or the ligand, the 2741 changes were off by 121% of their measured mean size, and 93% of the 1754 of a power of ten or more had the right sign. Within one oxidation state, the 2708 changes were off by 120% of their measured mean size, and 93% of the 1736 of a power of ten or more had the right sign. The check of ωB97M-V, whose marks were 2 powers of ten, 50% and 85%, was missed. For the 270 with a ligand that we class, like this one, as binding by one donor, the mean error was +6.9, with a standard deviation of 5.1. For the 77 with this case's charges, the mean error was +10.2, with a standard deviation of 3.4. For the 52 with this ion, the mean error was +7.8, with a standard deviation of 5.1. For the 24 with this ligand, the mean error was +8.6, with a standard deviation of 3.5.", "log₁₀ K of binding": {"ωB97M-V": 10.2, "PBE0-D3(BJ)": 11.0, "r²SCAN-D4": 11.8, "LC-ωPBE-D3(BJ)": 10.3}, "agreement": "The 4 methods agree in sign, and span 1.6, or 16% of ωB97M-V's value. They share the structures and the model of the water, whose errors aren't in that spread.", "in_another_continuum": {"ωB97M-V in C-PCM": 16.4}}], "free_energy's_parts_kJ_per_mol": {"ωB97M-V energy in a vacuum": -1611.6, "ωB97M-V SMD solvation": 1532.3, "B3LYP-D4 nuclear motion, with spin and symmetry": 20.9, "total with no outer waters": -58.4, "ωB97M-V change to the model with outer waters": 31.4, "total with 12 outer waters": -27.0}, "second_search": {"about": "The species were searched again, with twice the starts and other random numbers, and their outer waters once more. The record's other values are the first search's.", "equation": "[Co(H₂O)₆]²⁺ + SO₄²⁻ ⇌ [Co(SO₄)(H₂O)₅] + H₂O", "ωB97M-V's log₁₀ K of binding": {"with 12 outer waters": 5.9, "with no outer waters": 10.1}, "ωB97M-V_free_energy_above_the_first_search's_form_with_no_outer_waters_kJ_per_mol": {"[Co(H₂O)₆]²⁺": -1.3, "SO₄²⁻": 0.1, "[Co(SO₄)(H₂O)₅]": -0.3}}, "species": [{"species": "[Co(H₂O)₆]²⁺", "spin": "quartet", "spins_tried": ["quartet"], "ωB97M-V_⟨S²⟩": 3.754, "coordination_number": 6, "shape": "octahedral", "bonds_to_the_centre": [{"donor": "H₂O", "B3LYP-D4_lengths_Å": [2.112, 2.113, 2.113, 2.126, 2.126, 2.126], "ωB97M-V_bond_orders": [0.16, 0.16, 0.16, 0.16, 0.16, 0.16]}], "ωB97M-V_charges_e": {"Co": 1.44, "H₂O, on average": 0.09}, "ωB97M-V_spin_on_the_centre": 2.8, "most_positive_proton": {"on": "O", "ωB97M-V_charge_e": 0.436, "B3LYP-D4_bond_length_Å": 0.971}, "ωB97M-V_levels_eV": {"highest filled": -10.672, "lowest empty": 0.311}, "ωB97M-V_dipole_D": 8.37, "ωB97M-V_SMD_solvation_energy_kJ_per_mol": -928.8, "B3LYP-D4_zero_point_energy_kJ_per_mol": 384.8, "B3LYP-D4_symmetric_stretch_of_the_bonds_to_the_centre_cm⁻¹": 346, "symmetry_number": 24, "searched": {"relaxations by the learned potential": 396, "constitutions ranked by DFT": 13, "forms that DFT began to relax": 12}, "other_forms": [{"form": "[Co(H₂O)₅]²⁺", "spin": "quartet", "shape": "trigonal bipyramidal", "donors": {"H₂O": 5}, "free_energy_above_it_with_no_outer_waters_kJ_per_mol": {"ωB97M-V": 27.5, "PBE0-D3(BJ)": 23.6, "r²SCAN-D4": 29.8, "LC-ωPBE-D3(BJ)": 21.7}}], "its_clusters_with_outer_waters": [{"hydrogen_bonds_given_to_the_outer_waters": 12, "hydrogen_bonds_taken_from_them": 6, "ωB97M-V_charge_on_them_e": 0.52, "B3LYP-D4_bonds_to_the_centre_Å": {"H₂O": [2.138, 2.142, 2.143, 2.153, 2.156, 2.156]}, "ωB97M-V_chemical_potential_less_that_with_no_outer_waters_kJ_per_mol": -12.3}, {"hydrogen_bonds_given_to_the_outer_waters": 12, "hydrogen_bonds_taken_from_them": 3, "ωB97M-V_charge_on_them_e": 0.63, "B3LYP-D4_bonds_to_the_centre_Å": {"H₂O": [2.072, 2.134, 2.137, 2.148, 2.15, 2.172]}, "ωB97M-V_chemical_potential_less_that_with_no_outer_waters_kJ_per_mol": -23.4}, {"hydrogen_bonds_given_to_the_outer_waters": 12, "hydrogen_bonds_taken_from_them": 4, "ωB97M-V_charge_on_them_e": 0.59, "B3LYP-D4_bonds_to_the_centre_Å": {"H₂O": [2.073, 2.13, 2.151, 2.156, 2.162, 2.167]}, "ωB97M-V_chemical_potential_less_that_with_no_outer_waters_kJ_per_mol": -14.9}]}, {"species": "SO₄²⁻", "spin": "singlet", "ωB97M-V_most_negative_donor's_charge_e": -1.14, "ωB97M-V_levels_eV": {"highest filled": -9.054, "lowest empty": 1.174}, "ωB97M-V_dipole_D": 0.01, "ωB97M-V_SMD_solvation_energy_kJ_per_mol": -984.4, "B3LYP-D4_zero_point_energy_kJ_per_mol": 39.5, "symmetry_number": 12, "searched": {"relaxations by the learned potential": 176, "constitutions ranked by DFT": 1, "forms that DFT began to relax": 1}, "its_clusters_with_outer_waters": [{"hydrogen_bonds_given_to_the_outer_waters": 0, "hydrogen_bonds_taken_from_them": 10, "ωB97M-V_charge_on_them_e": -0.57, "ωB97M-V_chemical_potential_less_that_with_no_outer_waters_kJ_per_mol": -30.4}, {"hydrogen_bonds_given_to_the_outer_waters": 0, "hydrogen_bonds_taken_from_them": 9, "ωB97M-V_charge_on_them_e": -0.55, "ωB97M-V_chemical_potential_less_that_with_no_outer_waters_kJ_per_mol": -24.2}, {"hydrogen_bonds_given_to_the_outer_waters": 0, "hydrogen_bonds_taken_from_them": 10, "ωB97M-V_charge_on_them_e": -0.57, "ωB97M-V_chemical_potential_less_that_with_no_outer_waters_kJ_per_mol": -30.1}]}, {"species": "[Co(SO₄)(H₂O)₅]", "spin": "quartet", "spins_tried": ["quartet"], "ωB97M-V_⟨S²⟩": 3.754, "coordination_number": 6, "shape": "octahedral", "opposite_each_other": ["H₂O and H₂O", "H₂O and H₂O", "H₂O and sulfuryl O of SO₄"], "bonds_to_the_centre": [{"donor": "sulfuryl O of SO₄", "B3LYP-D4_lengths_Å": [2.071], "ωB97M-V_bond_orders": [0.2]}, {"donor": "H₂O", "B3LYP-D4_lengths_Å": [2.129, 2.134, 2.135, 2.136, 2.142], "ωB97M-V_bond_orders": [0.16, 0.16, 0.15, 0.15, 0.15]}], "ωB97M-V_charges_e": {"Co": 1.42, "SO₄": -1.69, "H₂O, on average": 0.05}, "ωB97M-V_spin_on_the_centre": 2.79, "most_positive_proton": {"on": "O", "ωB97M-V_charge_e": 0.435, "B3LYP-D4_bond_length_Å": 0.971}, "ωB97M-V_levels_eV": {"highest filled": -9.818, "lowest empty": 0.508}, "ωB97M-V_dipole_D": 28.43, "ωB97M-V_SMD_solvation_energy_kJ_per_mol": -350.1, "B3LYP-D4_zero_point_energy_kJ_per_mol": 369.3, "symmetry_number": 4, "searched": {"relaxations by the learned potential": 880, "constitutions ranked by DFT": 79, "forms that DFT began to relax": 18}, "other_forms": [{"form": "[Co(SO₄)(H₂O)₄]", "spin": "quartet", "shape": "octahedral", "donors": {"sulfuryl O of SO₄": 2, "H₂O": 4}, "free_energy_above_it_with_no_outer_waters_kJ_per_mol": {"ωB97M-V": 7.3, "PBE0-D3(BJ)": 9.9, "r²SCAN-D4": 10.9, "LC-ωPBE-D3(BJ)": 5.5}}], "B3LYP-D4_harmonic_wavenumbers_cm⁻¹": "43 52 77 88 106 113 124 132 135 142 150 160 173 196 213 244 246 290 315 326 332 376 380 395 397 415 445 450 534 552 564 570 579 587 598 608 887 922 934 987 1045 1136 1576 1580 1586 1593 1595 3220 3236 3751 3752 3752 3801 3802 3827 3828 3828", "B3LYP-D4_atoms_Å": "Co 0.000 0.000 0.000; O -1.025 -0.214 1.786; S -0.461 -0.920 3.004; O -0.205 -2.339 2.628; O -1.429 -0.826 4.101; O 0.825 -0.258 3.361; O 1.773 0.589 1.020; O 0.656 -2.028 0.121; O -0.689 2.013 -0.189; O -1.773 -0.623 -1.027; O 1.050 0.336 -1.828; H 1.946 1.543 0.994; H 1.579 0.365 1.972; H 0.402 -2.327 1.038; H 1.618 -2.131 0.067; H -1.655 2.114 -0.185; H -0.386 2.468 -0.991; H -1.986 -1.564 -0.913; H -1.786 -0.471 -1.985; H 1.822 -0.236 -1.969; H 0.525 0.266 -2.642", "its_clusters_with_outer_waters": [{"hydrogen_bonds_given_to_the_outer_waters": 7, "hydrogen_bonds_taken_from_them": 9, "ωB97M-V_charge_on_them_e": 0.03, "B3LYP-D4_bonds_to_the_centre_Å": {"sulfuryl O of SO₄": [2.111], "H₂O": [2.12, 2.136, 2.137, 2.141, 2.166]}, "ωB97M-V_chemical_potential_less_that_with_no_outer_waters_kJ_per_mol": -22.7}], "the_first_cluster's_B3LYP-D4_atoms_Å": "Co 0.000 0.000 0.000; O -1.031 -0.501 1.773; S -0.537 -1.473 2.815; O -0.551 -2.831 2.194; O -1.433 -1.416 3.976; O 0.849 -1.101 3.185; O 1.698 0.536 1.180; O 0.819 -2.000 -0.133; O -0.847 1.958 0.106; O -1.730 -0.672 -1.067; O 0.998 0.561 -1.784; H 1.780 1.485 1.473; H 1.538 0.027 2.011; H 0.427 -2.552 0.576; H 1.792 -1.959 0.051; H -1.808 1.938 -0.168; H -0.410 2.616 -0.456; H -2.018 -1.554 -0.713; H -1.515 -0.793 -2.024; H 1.831 0.047 -1.949; H 0.428 0.333 -2.549; O -2.202 1.222 4.471; H -1.916 0.281 4.419; H -2.238 1.435 5.415; O 0.974 -2.822 -2.766; H 0.923 -3.776 -2.931; H 0.816 -2.699 -1.800; O -0.679 -0.813 -3.564; H -0.130 -1.629 -3.481; H -1.082 -0.830 -4.445; O -2.456 -2.986 0.139; H -2.293 -3.795 -0.369; H -1.823 -3.024 0.891; O -3.623 0.449 2.047; H -3.508 0.949 2.874; H -2.739 0.036 1.922; O 1.805 3.038 2.162; H 0.888 3.054 2.536; H 2.399 3.079 2.927; O -0.851 2.958 2.745; H -0.967 2.564 1.854; H -1.267 2.323 3.370; O 3.146 -1.050 -2.346; H 2.551 -1.773 -2.639; H 3.420 -1.321 -1.447; O -3.398 1.485 -0.494; H -3.025 0.650 -0.852; H -3.628 1.240 0.434; O 3.457 -1.509 0.427; H 3.115 -0.628 0.687; H 3.467 -2.023 1.274; O 3.086 -2.767 2.829; H 2.342 -2.161 3.040; H 2.621 -3.613 2.638; O 1.315 -4.879 2.358; H 0.608 -4.196 2.316; H 1.345 -5.261 1.467"}], "run_times": ["a search by a learned potential (OrbMol-v2, with a cheap continuum), with single points by B3LYP-D4 in C-PCM water in PySCF, 4 runs (3 to 22 atoms): 18 to 286 s each on 8 vCPUs (AMD EPYC).", "relaxation of the likeliest forms by B3LYP-D4 in C-PCM water, in PySCF, 5 runs (16 to 22 atoms): 169 to 1,534 s each on 8 vCPUs (AMD EPYC, Intel Xeon).", "a search by a learned potential (OrbMol-v2, with a cheap continuum), with single points and forces by B3LYP-D4 in C-PCM water in PySCF (22 atoms): 264 s on 8 vCPUs (AMD EPYC).", "relaxation of the likeliest forms by B3LYP-D4 in C-PCM water, in PySCF, 3 runs (3 to 5 atoms): 17 to 34 s each on 4 vCPUs (AMD EPYC).", "vibrations by B3LYP-D4 in C-PCM water, in PySCF, 3 runs (3 to 5 atoms): 5 to 33 s each on 4 vCPUs (AMD EPYC, Intel Xeon).", "def2-TZVPD single points in PySCF, in four functionals in SMD water, and in ωB97M-V also in C-PCM and a vacuum, 19 runs (3 to 21 atoms): 11 to 1,913 s each on 4 vCPUs (AMD EPYC, Intel Xeon).", "vibrations by B3LYP-D4 in C-PCM water, in PySCF, 8 runs (16 to 21 atoms): 204 to 872 s each on 16 vCPUs (AMD EPYC, Intel Xeon).", "a search of outer waters by a learned potential (OrbMol-v2, with a cheap continuum), 10 runs (41 to 57 atoms): 528 to 1,397 s each on 32 vCPUs (AMD EPYC, Intel Xeon).", "relaxation with outer waters by B3LYP-D4 in C-PCM water, in PySCF, 8 runs (41 to 55 atoms): 482 to 1,806 s each on 16 vCPUs (AMD EPYC, Intel Xeon).", "vibrations with outer waters by B3LYP-D4 in C-PCM water, in PySCF, 24 runs (41 to 57 atoms): 1,353 to 2,651 s each on 32 vCPUs (AMD EPYC, Intel Xeon).", "def2-TZVPD single points in PySCF, in three functionals in SMD water, 8 runs (41 to 55 atoms): 486 to 1,716 s each on 16 vCPUs (AMD EPYC).", "a search by a learned potential (OrbMol-v2, with a cheap continuum), with single points by B3LYP-D4 in C-PCM water in PySCF, 7 runs (5 to 24 atoms): 42 to 899 s each on 16 vCPUs (AMD EPYC, Intel Xeon).", "relaxation of the likeliest forms by B3LYP-D4 in C-PCM water, in PySCF, 5 runs (21 to 24 atoms): 1,545 to 3,229 s each on 16 vCPUs (AMD EPYC, Intel Xeon).", "a search by a learned potential (OrbMol-v2, with a cheap continuum), with single points and forces by B3LYP-D4 in C-PCM water in PySCF, 5 runs (21 to 22 atoms): 305 to 1,291 s each on 16 vCPUs (AMD EPYC, Intel Xeon).", "relaxation with outer waters by B3LYP-D4 in C-PCM water, in PySCF, 2 runs (57 atoms): 1,265 to 1,641 s each on 32 vCPUs (AMD EPYC, Intel Xeon).", "def2-TZVPD single points in PySCF, in three functionals in SMD water, 2 runs (57 atoms): 1,149 to 1,327 s each on 32 vCPUs (AMD EPYC, Intel Xeon)."]}